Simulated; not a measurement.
{"formula": "Sc2CoZn3", "space_group": "R-3m", "property": "optical response and colour of a metal", "method": {"name": "r²SCAN", "program": "dft", "known_error": "In our tests on 21 metals, its reflectance near 633 nm missed the measured one by 4 percentage points in the median, but by 19 to 28 in copper, TiN and AuAl₂, and in an earlier test by 38 in VN."}, "notes": ["The spectrum is that of independent particles, without local fields or spin–orbit coupling. The free electrons' damping isn't calculated, but taken as 0.1 eV. The transitions between bands are smeared by 0.1 eV, and their lifetimes, which would smooth peaks and dips, are left out.", "A reflectance is a flat surface's at normal incidence, and the colour is that of its mirror reflection in daylight. They and ε are means over polarisations. The film is free-standing and has that mean ε, and the sunlight is AM1.5G. The sphere is far smaller than the wavelength, and a value for a range is a mean over photon energy.", "These are the figures of the magnetic order that is given, and can change much with that order. The plasma energy and colour can be far off if the moments are false.", "The lowest plasmon is taken as the first energy at which ε₁ rises through zero with an ε₂ under 2, or under 5 if that zero is sharp. The strongest peak of energy loss can lie far higher. Over 8 eV ε₁ often grazes zero, so the plasmon can be many eV wide, and another zero could have counted. Its energy hasn't been tested against measurement.", "The remaining notes are on the crystal's structure and ground state.", "r²SCAN puts the magnetic metals Cr, Fe and Co too low in energy beside many of their compounds, so one that has been made can seem unstable, most of all where that element is among its competing phases.", "r²SCAN can give a metal moments that are too large, or that the real one lacks, and can choose the wrong order."], "values": {"unscreened_plasma_energy_of_free_electrons_eV": 4.43, "least_unscreened_plasma_energy_over_polarisations_eV": 3.75, "polarisation_of_plasmon_and_onset": "across c", "lowest_plasmon_eV": 13.68, "interband_onset_eV": null, "reflectance_percent": {"450 nm": 49, "550 nm": 57, "633 nm": 63, "650 nm": 63}, "permittivity_at_633_nm": {"ε1": -8.4, "ε2": 19}, "interband_ε2": {"0.5 eV": 65, "0.75 eV": 33, "1 eV": 27, "1.25 eV": 25, "1.5 eV": 24, "2 eV": 18, "3 eV": 11, "5 eV": 7.4}, "plasmonic_quality_−ε1/ε2_at_633_nm": 0.43, "colour_CIELAB": {"L*": 81, "a*": 2, "b*": 8, "C*": 8}, "sunlight_absorbed_by_an_opaque_piece_percent": 39, "daylight_through_a_10_nm_film_percent": 29, "width_of_hyperbolic_range_eV": 0.0, "absorption_of_a_small_sphere_in_water_um2_per_um3": {"400 to 700 nm": 20, "700 to 1350 nm": 5.5}, "mean_interband_ε2_from_800_to_2500_nm": 31}, "structure": {"cell": {"a": 5.069, "c": 12.741}, "sites": [["Sc", "6c", 0, 0, 0.3736], ["Co", "3a", 0, 0, 0], ["Zn", "9d", 0.5, 0, 0.5]], "relaxed_in": "r²SCAN", "starting_structure": "a calculated one from the Alexandria database"}, "ground_state": {"method": "r²SCAN", "program": "dft", "energy_above_hull_meV_per_atom": 37, "magnetic_order": "ferromagnetic"}, "notes_on_the_results": {"notes": ["The free electrons' plasma energy is 4.43 eV (4.7 across c and 3.7 along c). The plasmon is given for light polarised across c, where the crystal conducts best. That polarisation's ε₁ first rises through zero at 4.55 eV, but with an ε₂ of 6.2 that is too damped to count as a plasmon. The lowest zero that is sharp, or has little loss, is the plasmon at 13.68 eV.", "Up to 8 eV, the mean ε₂ of the transitions between bands has a local peak of 9.4 at 5.8 eV. For light polarised across c, the ε₂ of the transitions between bands is already over 1 at 0.3 eV, the lowest energy that is looked at, so no onset is given. A clear window, in which it stays under 1 just above the plasmon, is looked for only where the plasmon lies under 5 eV.", "At 633 nm, depending on the polarisation, it reflects 62% across c and 65% along c, a contrast of 3 points.", "The absorption of a small sphere of it in water has no strong, clear peak between 0.5 and 5 eV, but rises to 54 μm² per μm³ by 5 eV. The sphere's plasmon needs ε₁ near −3.5 and a small ε₂.", "From 5.39 eV to 5.93 eV, ε₁ is negative for one polarisation and positive for another, and that is the widest of several such stretches. But to count as hyperbolic it has to be larger in size than ε₂ in both, and no such range is 0.05 eV wide. Within that stretch it comes nearest at 5.76 eV, where ε is −1.8 + 9.5i across c and 1.7 + 9.2i along c."]}, "run_times": {"this_property": ["r²SCAN single point with independent-particle optics (6 atoms, 1,024 k-points, 84 bands, k·p interpolation between the k-points, spin-polarised): 2.1 min on 4 vCPUs (AMD EPYC)."]}}